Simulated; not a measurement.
{"formula": "Gd7LuO12", "space_group": "I2_12_12_1", "property": "shifts of the vibrations at Γ with pressure", "method": {"name": "harmonic modes at Γ, from force constants by displacements in r²SCAN, in cells with 2% less and more volume, with the shape and atoms relaxed, in the same magnetic order", "program": "The DFT code, with our own scripts for the modes and their slopes", "known_error": "We haven't tested a magnet's slopes against measurement, but in 14 insulators without moments, half of 62 measured slopes, all under 10 cm⁻¹ per GPa, were met within 0.4."}, "notes": ["A Grüneisen parameter is −d ln ν/d ln V, and a slope is that times the frequency over the bulk modulus, both at zero pressure and 0 K.", "In our tests, two codes' Grüneisen parameters differed by up to 0.15 for lines above 170 cm⁻¹, and mostly by up to 0.4 for those from 90 to 150, and none under 90 was compared. For a line near 90 cm⁻¹ that pressure softens fast, they were −5.9 and −4.4.", "Polar modes are taken at their transverse frequencies.", "The remaining notes are on the crystal's structure and ground state.", "The gap in r²SCAN is typically 20 to 30% too narrow, by our tests.", "r²SCAN can choose the wrong magnetic order, or give one to a crystal that really has none."], "structure": {"cell": {"a": 10.739, "b": 10.742, "c": 10.755}, "sites": [["Gd", "4a", 0.0312, 0, 0.25], ["Gd", "4b", 0.25, 0.4706, 0], ["Gd", "4b", 0.25, 0.9683, 0], ["Gd", "4c", 0, 0.25, 0.0297], ["Gd", "4c", 0, 0.25, 0.5332], ["Gd", "8d", 0.2471, 0.2494, 0.7518], ["Lu", "4a", 0.5324, 0, 0.25], ["O", "8d", 0.1049, 0.3543, 0.877], ["O", "8d", 0.1107, 0.1518, 0.3794], ["O", "8d", 0.1169, 0.1055, 0.6537], ["O", "8d", 0.1215, 0.3906, 0.1502], ["O", "8d", 0.1498, 0.38, 0.6121], ["O", "8d", 0.1508, 0.1209, 0.1084]], "relaxed_in": "r²SCAN", "starting_structure": "a guess, made by putting other elements into another crystal's structure, and relaxing or resizing it with learned potentials"}, "values": {"highest_mode_slope_cm-1_per_GPa": 5.3, "highest_mode_gruneisen_parameter": 1.32, "least_gruneisen_parameter_of_modes_from_50_cm-1": -1.1, "modes": [{"frequency_cm-1": 79, "symmetry": "A", "allowed_in": "Raman", "gruneisen_parameter": -1.1, "slope_cm-1_per_GPa": -0.6, "kinetic_energy_and_motion": "Gd 92%"}, {"frequency_cm-1": 84, "symmetry": "B3", "allowed_in": "Raman and infrared", "gruneisen_parameter": -0.4, "slope_cm-1_per_GPa": -0.2, "kinetic_energy_and_motion": "Gd 95%"}, {"frequency_cm-1": 85, "symmetry": "B1", "allowed_in": "Raman and infrared", "gruneisen_parameter": -0.5, "slope_cm-1_per_GPa": -0.3, "kinetic_energy_and_motion": "Gd 84%"}, {"frequency_cm-1": 86, "symmetry": "B2", "allowed_in": "Raman and infrared", "gruneisen_parameter": -0.7, "slope_cm-1_per_GPa": -0.4, "kinetic_energy_and_motion": "Gd 93%"}, {"frequency_cm-1": 93, "symmetry": "A", "allowed_in": "Raman", "gruneisen_parameter": 0.8, "slope_cm-1_per_GPa": 0.5, "kinetic_energy_and_motion": "Gd 76%, Lu 20%"}, {"frequency_cm-1": 94, "symmetry": "B3", "allowed_in": "Raman and infrared", "gruneisen_parameter": 0.2, "slope_cm-1_per_GPa": 0.1, "kinetic_energy_and_motion": "Gd 92%"}, {"frequency_cm-1": 94, "symmetry": "B2", "allowed_in": "Raman and infrared", "gruneisen_parameter": 0.1, "slope_cm-1_per_GPa": 0.1, "kinetic_energy_and_motion": "Gd 74%, Lu 21%"}, {"frequency_cm-1": 95, "symmetry": "A", "allowed_in": "Raman", "gruneisen_parameter": 0.6, "slope_cm-1_per_GPa": 0.4, "kinetic_energy_and_motion": "Gd 90%"}, {"frequency_cm-1": 96, "symmetry": "B1", "allowed_in": "Raman and infrared", "gruneisen_parameter": 0.3, "slope_cm-1_per_GPa": 0.2, "kinetic_energy_and_motion": "Gd 63%, Lu 32%"}, {"frequency_cm-1": 98, "symmetry": "B3", "allowed_in": "Raman and infrared", "gruneisen_parameter": 0.6, "slope_cm-1_per_GPa": 0.4, "kinetic_energy_and_motion": "Gd 73%, Lu 23%"}, {"frequency_cm-1": 98, "symmetry": "B1", "allowed_in": "Raman and infrared", "gruneisen_parameter": 0.5, "slope_cm-1_per_GPa": 0.3, "kinetic_energy_and_motion": "Gd 65%, Lu 32%"}, {"frequency_cm-1": 99, "symmetry": "B2", "allowed_in": "Raman and infrared", "gruneisen_parameter": 0.5, "slope_cm-1_per_GPa": 0.4, "kinetic_energy_and_motion": "Gd 85%"}, {"frequency_cm-1": 111, "symmetry": "B2", "allowed_in": "Raman and infrared", "gruneisen_parameter": 1.0, "slope_cm-1_per_GPa": 0.8, "kinetic_energy_and_motion": "Gd 88%"}, {"frequency_cm-1": 113, "symmetry": "B1", "allowed_in": "Raman and infrared", "gruneisen_parameter": 0.9, "slope_cm-1_per_GPa": 0.7, "kinetic_energy_and_motion": "Gd 92%"}, {"frequency_cm-1": 113, "symmetry": "B3", "allowed_in": "Raman and infrared", "gruneisen_parameter": 0.9, "slope_cm-1_per_GPa": 0.7, "kinetic_energy_and_motion": "Gd 97%"}, {"frequency_cm-1": 115, "symmetry": "A", "allowed_in": "Raman", "gruneisen_parameter": 1.4, "slope_cm-1_per_GPa": 1.1, "kinetic_energy_and_motion": "Gd 77%, Lu 18%"}, {"frequency_cm-1": 121, "symmetry": "B2", "allowed_in": "Raman and infrared", "gruneisen_parameter": 1.4, "slope_cm-1_per_GPa": 1.1, "kinetic_energy_and_motion": "Gd 82%"}, {"frequency_cm-1": 122, "symmetry": "B3", "allowed_in": "Raman and infrared", "gruneisen_parameter": 1.3, "slope_cm-1_per_GPa": 1.1, "kinetic_energy_and_motion": "Gd 93%"}, {"frequency_cm-1": 122, "symmetry": "B1", "allowed_in": "Raman and infrared", "gruneisen_parameter": 1.4, "slope_cm-1_per_GPa": 1.2, "kinetic_energy_and_motion": "Gd 74%, Lu 23%"}, {"frequency_cm-1": 129, "symmetry": "B2", "allowed_in": "Raman and infrared", "gruneisen_parameter": 1.2, "slope_cm-1_per_GPa": 1.1, "kinetic_energy_and_motion": "Gd 72%, Lu 26%"}, {"frequency_cm-1": 129, "symmetry": "B1", "allowed_in": "Raman and infrared", "gruneisen_parameter": 1.3, "slope_cm-1_per_GPa": 1.1, "kinetic_energy_and_motion": "Gd 96%"}, {"frequency_cm-1": 129, "symmetry": "B3", "allowed_in": "Raman and infrared", "gruneisen_parameter": 1.2, "slope_cm-1_per_GPa": 1.1, "kinetic_energy_and_motion": "Gd 74%, Lu 24%"}, {"frequency_cm-1": 133, "symmetry": "B1", "allowed_in": "Raman and infrared", "gruneisen_parameter": 1.5, "slope_cm-1_per_GPa": 1.4, "kinetic_energy_and_motion": "Gd 97%"}, {"frequency_cm-1": 133, "symmetry": "B2", "allowed_in": "Raman and infrared", "gruneisen_parameter": 1.4, "slope_cm-1_per_GPa": 1.3, "kinetic_energy_and_motion": "Gd 60%, Lu 37%"}, {"frequency_cm-1": 136, "symmetry": "B3", "allowed_in": "Raman and infrared", "gruneisen_parameter": 1.3, "slope_cm-1_per_GPa": 1.2, "kinetic_energy_and_motion": "Gd 95%"}, {"frequency_cm-1": 142, "symmetry": "B1", "allowed_in": "Raman and infrared", "gruneisen_parameter": 1.3, "slope_cm-1_per_GPa": 1.3, "kinetic_energy_and_motion": "Gd 91%"}, {"frequency_cm-1": 142, "symmetry": "B2", "allowed_in": "Raman and infrared", "gruneisen_parameter": 1.3, "slope_cm-1_per_GPa": 1.3, "kinetic_energy_and_motion": "Gd 67%, Lu 30%"}, {"frequency_cm-1": 143, "symmetry": "A", "allowed_in": "Raman", "gruneisen_parameter": 1.0, "slope_cm-1_per_GPa": 1.0, "kinetic_energy_and_motion": "Gd 66%, Lu 30%"}, {"frequency_cm-1": 144, "symmetry": "B3", "allowed_in": "Raman and infrared", "gruneisen_parameter": 1.3, "slope_cm-1_per_GPa": 1.3, "kinetic_energy_and_motion": "Gd 93%"}, {"frequency_cm-1": 146, "symmetry": "A", "allowed_in": "Raman", "gruneisen_parameter": 0.9, "slope_cm-1_per_GPa": 1.0, "kinetic_energy_and_motion": "Gd 93%"}, {"frequency_cm-1": 169, "symmetry": "A", "allowed_in": "Raman", "gruneisen_parameter": 1.2, "slope_cm-1_per_GPa": 1.4, "kinetic_energy_and_motion": "Gd 86%"}, {"frequency_cm-1": 169, "symmetry": "B1", "allowed_in": "Raman and infrared", "gruneisen_parameter": 1.5, "slope_cm-1_per_GPa": 1.8, "kinetic_energy_and_motion": "Gd 64%, Lu 32%"}, {"frequency_cm-1": 172, "symmetry": "B3", "allowed_in": "Raman and infrared", "gruneisen_parameter": 1.47, "slope_cm-1_per_GPa": 1.8, "kinetic_energy_and_motion": "Gd 79%, Lu 15%"}, {"frequency_cm-1": 175, "symmetry": "B2", "allowed_in": "Raman and infrared", "gruneisen_parameter": 1.41, "slope_cm-1_per_GPa": 1.7, "kinetic_energy_and_motion": "Gd 84%"}, {"frequency_cm-1": 177, "symmetry": "A", "allowed_in": "Raman", "gruneisen_parameter": 1.6, "slope_cm-1_per_GPa": 2.0, "kinetic_energy_and_motion": "Gd 89%"}, {"frequency_cm-1": 177, "symmetry": "B3", "allowed_in": "Raman and infrared", "gruneisen_parameter": 1.55, "slope_cm-1_per_GPa": 1.9, "kinetic_energy_and_motion": "Gd 91%"}, {"frequency_cm-1": 177, "symmetry": "B1", "allowed_in": "Raman and infrared", "gruneisen_parameter": 1.51, "slope_cm-1_per_GPa": 1.9, "kinetic_energy_and_motion": "Gd 85%"}, {"frequency_cm-1": 178, "symmetry": "B1", "allowed_in": "Raman and infrared", "gruneisen_parameter": 1.35, "slope_cm-1_per_GPa": 1.7, "kinetic_energy_and_motion": "Gd 74%, Lu 22%"}, {"frequency_cm-1": 178, "symmetry": "B2", "allowed_in": "Raman and infrared", "gruneisen_parameter": 1.38, "slope_cm-1_per_GPa": 1.7, "kinetic_energy_and_motion": "Gd 88%"}, {"frequency_cm-1": 180, "symmetry": "B3", "allowed_in": "Raman and infrared", "gruneisen_parameter": 1.31, "slope_cm-1_per_GPa": 1.6, "kinetic_energy_and_motion": "Gd 94%"}, {"frequency_cm-1": 182, "symmetry": "A", "allowed_in": "Raman", "gruneisen_parameter": 1.55, "slope_cm-1_per_GPa": 1.9, "kinetic_energy_and_motion": "Gd 95%"}, {"frequency_cm-1": 183, "symmetry": "B2", "allowed_in": "Raman and infrared", "gruneisen_parameter": 1.48, "slope_cm-1_per_GPa": 1.9, "kinetic_energy_and_motion": "Gd 93%"}, {"frequency_cm-1": 217, "symmetry": "B2", "allowed_in": "Raman and infrared", "gruneisen_parameter": 1.08, "slope_cm-1_per_GPa": 1.6, "kinetic_energy_and_motion": "Gd 87%"}, {"frequency_cm-1": 217, "symmetry": "B1", "allowed_in": "Raman and infrared", "gruneisen_parameter": 1.1, "slope_cm-1_per_GPa": 1.6, "kinetic_energy_and_motion": "Gd 90%"}, {"frequency_cm-1": 218, "symmetry": "B3", "allowed_in": "Raman and infrared", "gruneisen_parameter": 1.06, "slope_cm-1_per_GPa": 1.6, "kinetic_energy_and_motion": "Gd 93%"}, {"frequency_cm-1": 256, "symmetry": "B1", "allowed_in": "Raman and infrared", "gruneisen_parameter": 1.67, "slope_cm-1_per_GPa": 3.0, "kinetic_energy_and_motion": "O 89%; stretches Gd–O"}, {"frequency_cm-1": 258, "symmetry": "B2", "allowed_in": "Raman and infrared", "gruneisen_parameter": 1.64, "slope_cm-1_per_GPa": 2.9, "kinetic_energy_and_motion": "O 89%; stretches Gd–O"}, {"frequency_cm-1": 263, "symmetry": "B3", "allowed_in": "Raman and infrared", "gruneisen_parameter": 1.67, "slope_cm-1_per_GPa": 3.0, "kinetic_energy_and_motion": "O 87%; stretches Gd–O"}, {"frequency_cm-1": 282, "symmetry": "B3", "allowed_in": "Raman and infrared", "gruneisen_parameter": 2.14, "slope_cm-1_per_GPa": 4.2, "kinetic_energy_and_motion": "O 94%; stretches Gd–O"}, {"frequency_cm-1": 284, "symmetry": "A", "allowed_in": "Raman", "gruneisen_parameter": 2.01, "slope_cm-1_per_GPa": 4.0, "kinetic_energy_and_motion": "O 96%; stretches Gd–O"}, {"frequency_cm-1": 289, "symmetry": "B3", "allowed_in": "Raman and infrared", "gruneisen_parameter": 1.51, "slope_cm-1_per_GPa": 3.0, "kinetic_energy_and_motion": "O 96%; stretches Gd–O"}, {"frequency_cm-1": 291, "symmetry": "B1", "allowed_in": "Raman and infrared", "gruneisen_parameter": 2.17, "slope_cm-1_per_GPa": 4.4, "kinetic_energy_and_motion": "O 92%; stretches Gd–O"}, {"frequency_cm-1": 292, "symmetry": "B2", "allowed_in": "Raman and infrared", "gruneisen_parameter": 2.13, "slope_cm-1_per_GPa": 4.3, "kinetic_energy_and_motion": "O 94%; stretches Gd–O"}, {"frequency_cm-1": 293, "symmetry": "B1", "allowed_in": "Raman and infrared", "gruneisen_parameter": 1.27, "slope_cm-1_per_GPa": 2.6, "kinetic_energy_and_motion": "O 97%"}, {"frequency_cm-1": 293, "symmetry": "B2", "allowed_in": "Raman and infrared", "gruneisen_parameter": 1.3, "slope_cm-1_per_GPa": 2.6, "kinetic_energy_and_motion": "O 96%; stretches Gd–O"}, {"frequency_cm-1": 296, "symmetry": "B1", "allowed_in": "Raman and infrared", "gruneisen_parameter": 1.44, "slope_cm-1_per_GPa": 3.0, "kinetic_energy_and_motion": "O 97%; stretches Gd–O"}, {"frequency_cm-1": 302, "symmetry": "B2", "allowed_in": "Raman and infrared", "gruneisen_parameter": 1.46, "slope_cm-1_per_GPa": 3.1, "kinetic_energy_and_motion": "O 97%; stretches Gd–O"}, {"frequency_cm-1": 303, "symmetry": "B1", "allowed_in": "Raman and infrared", "gruneisen_parameter": 1.65, "slope_cm-1_per_GPa": 3.5, "kinetic_energy_and_motion": "O 96%; stretches Gd–O"}, {"frequency_cm-1": 303, "symmetry": "A", "allowed_in": "Raman", "gruneisen_parameter": 1.64, "slope_cm-1_per_GPa": 3.5, "kinetic_energy_and_motion": "O 98%"}, {"frequency_cm-1": 304, "symmetry": "B3", "allowed_in": "Raman and infrared", "gruneisen_parameter": 1.22, "slope_cm-1_per_GPa": 2.6, "kinetic_energy_and_motion": "O 97%; stretches Gd–O"}, {"frequency_cm-1": 305, "symmetry": "B2", "allowed_in": "Raman and infrared", "gruneisen_parameter": 1.71, "slope_cm-1_per_GPa": 3.6, "kinetic_energy_and_motion": "O 95%; stretches Gd–O"}, {"frequency_cm-1": 308, "symmetry": "B3", "allowed_in": "Raman and infrared", "gruneisen_parameter": 1.8, "slope_cm-1_per_GPa": 3.8, "kinetic_energy_and_motion": "O 95%; stretches Gd–O"}, {"frequency_cm-1": 313, "symmetry": "A", "allowed_in": "Raman", "gruneisen_parameter": 1.52, "slope_cm-1_per_GPa": 3.3, "kinetic_energy_and_motion": "O 99%; stretches Gd–O"}, {"frequency_cm-1": 325, "symmetry": "B1", "allowed_in": "Raman and infrared", "gruneisen_parameter": 1.19, "slope_cm-1_per_GPa": 2.7, "kinetic_energy_and_motion": "O 98%"}, {"frequency_cm-1": 325, "symmetry": "B3", "allowed_in": "Raman and infrared", "gruneisen_parameter": 1.64, "slope_cm-1_per_GPa": 3.7, "kinetic_energy_and_motion": "O 97%; stretches Gd–O"}, {"frequency_cm-1": 328, "symmetry": "B2", "allowed_in": "Raman and infrared", "gruneisen_parameter": 1.2, "slope_cm-1_per_GPa": 2.7, "kinetic_energy_and_motion": "O 99%; stretches Gd–O"}, {"frequency_cm-1": 328, "symmetry": "A", "allowed_in": "Raman", "gruneisen_parameter": 1.46, "slope_cm-1_per_GPa": 3.3, "kinetic_energy_and_motion": "O 98%; stretches Gd–O"}, {"frequency_cm-1": 330, "symmetry": "B3", "allowed_in": "Raman and infrared", "gruneisen_parameter": 1.45, "slope_cm-1_per_GPa": 3.3, "kinetic_energy_and_motion": "O 98%; stretches Gd–O"}, {"frequency_cm-1": 331, "symmetry": "B2", "allowed_in": "Raman and infrared", "gruneisen_parameter": 1.86, "slope_cm-1_per_GPa": 4.3, "kinetic_energy_and_motion": "O 98%; stretches Gd–O"}, {"frequency_cm-1": 331, "symmetry": "A", "allowed_in": "Raman", "gruneisen_parameter": 1.37, "slope_cm-1_per_GPa": 3.2, "kinetic_energy_and_motion": "O 98%; stretches Gd–O"}, {"frequency_cm-1": 332, "symmetry": "B1", "allowed_in": "Raman and infrared", "gruneisen_parameter": 1.95, "slope_cm-1_per_GPa": 4.5, "kinetic_energy_and_motion": "O 98%; stretches Gd–O"}, {"frequency_cm-1": 336, "symmetry": "B3", "allowed_in": "Raman and infrared", "gruneisen_parameter": 2.0, "slope_cm-1_per_GPa": 4.7, "kinetic_energy_and_motion": "O 94%; stretches Gd–O"}, {"frequency_cm-1": 338, "symmetry": "B2", "allowed_in": "Raman and infrared", "gruneisen_parameter": 2.0, "slope_cm-1_per_GPa": 4.7, "kinetic_energy_and_motion": "O 94%; stretches Gd–O"}, {"frequency_cm-1": 342, "symmetry": "B1", "allowed_in": "Raman and infrared", "gruneisen_parameter": 2.05, "slope_cm-1_per_GPa": 4.9, "kinetic_energy_and_motion": "O 94%; stretches Gd–O"}, {"frequency_cm-1": 345, "symmetry": "A", "allowed_in": "Raman", "gruneisen_parameter": 1.43, "slope_cm-1_per_GPa": 3.4, "kinetic_energy_and_motion": "O 97%; stretches Gd–O"}, {"frequency_cm-1": 357, "symmetry": "B1", "allowed_in": "Raman and infrared", "gruneisen_parameter": 1.8, "slope_cm-1_per_GPa": 4.4, "kinetic_energy_and_motion": "O 96%; stretches Gd–O"}, {"frequency_cm-1": 360, "symmetry": "A", "allowed_in": "Raman", "gruneisen_parameter": 1.81, "slope_cm-1_per_GPa": 4.5, "kinetic_energy_and_motion": "O 97%; stretches Gd–O"}, {"frequency_cm-1": 362, "symmetry": "A", "allowed_in": "Raman", "gruneisen_parameter": 1.64, "slope_cm-1_per_GPa": 4.1, "kinetic_energy_and_motion": "O 97%; stretches Gd–O"}, {"frequency_cm-1": 362, "symmetry": "B2", "allowed_in": "Raman and infrared", "gruneisen_parameter": 1.69, "slope_cm-1_per_GPa": 4.2, "kinetic_energy_and_motion": "O 97%; stretches Gd–O"}, {"frequency_cm-1": 364, "symmetry": "B3", "allowed_in": "Raman and infrared", "gruneisen_parameter": 1.75, "slope_cm-1_per_GPa": 4.4, "kinetic_energy_and_motion": "O 96%; stretches Gd–O"}, {"frequency_cm-1": 367, "symmetry": "A", "allowed_in": "Raman", "gruneisen_parameter": 1.63, "slope_cm-1_per_GPa": 4.1, "kinetic_energy_and_motion": "O 97%; stretches Gd–O"}, {"frequency_cm-1": 371, "symmetry": "B2", "allowed_in": "Raman and infrared", "gruneisen_parameter": 1.8, "slope_cm-1_per_GPa": 4.6, "kinetic_energy_and_motion": "O 97%; stretches Gd–O"}, {"frequency_cm-1": 372, "symmetry": "B3", "allowed_in": "Raman and infrared", "gruneisen_parameter": 1.57, "slope_cm-1_per_GPa": 4.1, "kinetic_energy_and_motion": "O 98%; stretches Gd–O"}, {"frequency_cm-1": 375, "symmetry": "B1", "allowed_in": "Raman and infrared", "gruneisen_parameter": 1.82, "slope_cm-1_per_GPa": 4.7, "kinetic_energy_and_motion": "O 97%; stretches Gd–O"}, {"frequency_cm-1": 376, "symmetry": "A", "allowed_in": "Raman", "gruneisen_parameter": 1.45, "slope_cm-1_per_GPa": 3.8, "kinetic_energy_and_motion": "O 96%; stretches Gd–O"}, {"frequency_cm-1": 383, "symmetry": "B2", "allowed_in": "Raman and infrared", "gruneisen_parameter": 0.94, "slope_cm-1_per_GPa": 2.5, "kinetic_energy_and_motion": "O 99%"}, {"frequency_cm-1": 385, "symmetry": "B1", "allowed_in": "Raman and infrared", "gruneisen_parameter": 0.91, "slope_cm-1_per_GPa": 2.4, "kinetic_energy_and_motion": "O 99%; stretches Gd–O"}, {"frequency_cm-1": 390, "symmetry": "B3", "allowed_in": "Raman and infrared", "gruneisen_parameter": 1.01, "slope_cm-1_per_GPa": 2.7, "kinetic_energy_and_motion": "O 99%; stretches Gd–O"}, {"frequency_cm-1": 397, "symmetry": "A", "allowed_in": "Raman", "gruneisen_parameter": 1.78, "slope_cm-1_per_GPa": 4.9, "kinetic_energy_and_motion": "O 98%; stretches Gd–O"}, {"frequency_cm-1": 410, "symmetry": "B3", "allowed_in": "Raman and infrared", "gruneisen_parameter": 1.41, "slope_cm-1_per_GPa": 4.0, "kinetic_energy_and_motion": "O 98%; stretches Gd–O"}, {"frequency_cm-1": 411, "symmetry": "B2", "allowed_in": "Raman and infrared", "gruneisen_parameter": 1.33, "slope_cm-1_per_GPa": 3.8, "kinetic_energy_and_motion": "O 98%; stretches Gd–O"}, {"frequency_cm-1": 413, "symmetry": "B1", "allowed_in": "Raman and infrared", "gruneisen_parameter": 1.3, "slope_cm-1_per_GPa": 3.7, "kinetic_energy_and_motion": "O 98%; stretches Gd–O"}, {"frequency_cm-1": 420, "symmetry": "A", "allowed_in": "Raman", "gruneisen_parameter": 1.71, "slope_cm-1_per_GPa": 5.0, "kinetic_energy_and_motion": "O 98%; stretches Gd–O"}, {"frequency_cm-1": 424, "symmetry": "B2", "allowed_in": "Raman and infrared", "gruneisen_parameter": 1.89, "slope_cm-1_per_GPa": 5.5, "kinetic_energy_and_motion": "O 99%; stretches Gd–O"}, {"frequency_cm-1": 427, "symmetry": "B1", "allowed_in": "Raman and infrared", "gruneisen_parameter": 1.85, "slope_cm-1_per_GPa": 5.5, "kinetic_energy_and_motion": "O 99%; stretches Gd–O"}, {"frequency_cm-1": 433, "symmetry": "B3", "allowed_in": "Raman and infrared", "gruneisen_parameter": 1.81, "slope_cm-1_per_GPa": 5.4, "kinetic_energy_and_motion": "O 99%; stretches Gd–O"}, {"frequency_cm-1": 441, "symmetry": "B3", "allowed_in": "Raman and infrared", "gruneisen_parameter": 1.68, "slope_cm-1_per_GPa": 5.1, "kinetic_energy_and_motion": "O 99%; stretches Gd–O"}, {"frequency_cm-1": 441, "symmetry": "B1", "allowed_in": "Raman and infrared", "gruneisen_parameter": 1.73, "slope_cm-1_per_GPa": 5.3, "kinetic_energy_and_motion": "O 99%; stretches Gd–O"}, {"frequency_cm-1": 442, "symmetry": "B2", "allowed_in": "Raman and infrared", "gruneisen_parameter": 1.8, "slope_cm-1_per_GPa": 5.5, "kinetic_energy_and_motion": "O 99%; stretches Gd–O"}, {"frequency_cm-1": 454, "symmetry": "B2", "allowed_in": "Raman and infrared", "gruneisen_parameter": 1.69, "slope_cm-1_per_GPa": 5.3, "kinetic_energy_and_motion": "O 99%; stretches Gd–O"}, {"frequency_cm-1": 456, "symmetry": "B3", "allowed_in": "Raman and infrared", "gruneisen_parameter": 1.75, "slope_cm-1_per_GPa": 5.5, "kinetic_energy_and_motion": "O 99%; stretches Gd–O"}, {"frequency_cm-1": 458, "symmetry": "B1", "allowed_in": "Raman and infrared", "gruneisen_parameter": 1.7, "slope_cm-1_per_GPa": 5.4, "kinetic_energy_and_motion": "O 99%; stretches Gd–O"}, {"frequency_cm-1": 489, "symmetry": "A", "allowed_in": "Raman", "gruneisen_parameter": 1.0, "slope_cm-1_per_GPa": 3.4, "kinetic_energy_and_motion": "O 98%; stretches Gd–O"}, {"frequency_cm-1": 509, "symmetry": "B2", "allowed_in": "Raman and infrared", "gruneisen_parameter": 1.13, "slope_cm-1_per_GPa": 4.0, "kinetic_energy_and_motion": "O 97%; stretches Gd–O"}, {"frequency_cm-1": 515, "symmetry": "B1", "allowed_in": "Raman and infrared", "gruneisen_parameter": 1.13, "slope_cm-1_per_GPa": 4.0, "kinetic_energy_and_motion": "O 97%; stretches Gd–O"}, {"frequency_cm-1": 516, "symmetry": "B3", "allowed_in": "Raman and infrared", "gruneisen_parameter": 1.16, "slope_cm-1_per_GPa": 4.1, "kinetic_energy_and_motion": "O 98%; stretches Gd–O"}, {"frequency_cm-1": 537, "symmetry": "B1", "allowed_in": "Raman and infrared", "gruneisen_parameter": 1.32, "slope_cm-1_per_GPa": 4.9, "kinetic_energy_and_motion": "O 97%; stretches Gd–O"}, {"frequency_cm-1": 538, "symmetry": "B3", "allowed_in": "Raman and infrared", "gruneisen_parameter": 1.35, "slope_cm-1_per_GPa": 5.0, "kinetic_energy_and_motion": "O 97%; stretches Gd–O"}, {"frequency_cm-1": 540, "symmetry": "B2", "allowed_in": "Raman and infrared", "gruneisen_parameter": 1.33, "slope_cm-1_per_GPa": 5.0, "kinetic_energy_and_motion": "O 97%; stretches Gd–O"}, {"frequency_cm-1": 549, "symmetry": "A", "allowed_in": "Raman", "gruneisen_parameter": 1.15, "slope_cm-1_per_GPa": 4.4, "kinetic_energy_and_motion": "O 100%; stretches Gd–O"}, {"frequency_cm-1": 553, "symmetry": "A", "allowed_in": "Raman", "gruneisen_parameter": 1.24, "slope_cm-1_per_GPa": 4.8, "kinetic_energy_and_motion": "O 100%; stretches Gd–O"}, {"frequency_cm-1": 558, "symmetry": "A", "allowed_in": "Raman", "gruneisen_parameter": 1.24, "slope_cm-1_per_GPa": 4.8, "kinetic_energy_and_motion": "O 100%; stretches Gd–O"}, {"frequency_cm-1": 566, "symmetry": "A", "allowed_in": "Raman", "gruneisen_parameter": 1.33, "slope_cm-1_per_GPa": 5.2, "kinetic_energy_and_motion": "O 98%; stretches Gd–O"}, {"frequency_cm-1": 569, "symmetry": "A", "allowed_in": "Raman", "gruneisen_parameter": 1.35, "slope_cm-1_per_GPa": 5.3, "kinetic_energy_and_motion": "O 98%; stretches Gd–O"}, {"frequency_cm-1": 570, "symmetry": "B3", "allowed_in": "Raman and infrared", "gruneisen_parameter": 1.35, "slope_cm-1_per_GPa": 5.3, "kinetic_energy_and_motion": "O 98%; stretches Gd–O"}, {"frequency_cm-1": 572, "symmetry": "B1", "allowed_in": "Raman and infrared", "gruneisen_parameter": 1.34, "slope_cm-1_per_GPa": 5.3, "kinetic_energy_and_motion": "O 98%; stretches Gd–O"}, {"frequency_cm-1": 575, "symmetry": "B2", "allowed_in": "Raman and infrared", "gruneisen_parameter": 1.32, "slope_cm-1_per_GPa": 5.3, "kinetic_energy_and_motion": "O 98%; stretches Gd–O"}], "bulk_modulus_GPa": 144, "percent_change_of_axes_for_1_percent_of_volume": {"a": 0.34, "b": 0.33, "c": 0.33}}, "ground_state": {"method": "r²SCAN", "program": "dft", "energy_above_hull_meV_per_atom": 4, "magnetic_order": "ferrimagnetic"}, "notes_on_the_results": {"notes": ["A separate calculation of its harmonic spectrum, by frozen waves, found no imaginary mode at its own wavevectors."]}, "run_times": {"this_property": ["r²SCAN relaxation in a fixed cell, 6 runs (40 atoms, 72 k-points, spin-polarised): from 2.1 min (3 steps) to 3.4 min (4 steps) on 16 vCPUs (AMD EPYC), summing to 15 min.", "r²SCAN finite-difference Γ-point phonons with their ground state, 3 runs (40 atoms, 3×3×3 k-mesh, spin-polarised): 60 to 82 min each on 16 vCPUs (Intel Xeon), summing to 3.4 h.", "Together these used 59 vCPU-hours."]}}